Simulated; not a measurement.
{"formula": "GaSCl", "space_group": "Pmn2_1", "property": "spin–orbit splittings at the band edges", "method": {"name": "r²SCAN with spin–orbit coupling", "program": "dft", "known_error": "In our tests on 11 semiconductors with no atom heavier than tellurium, r²SCAN's split-off energies were typically 5% under the measured ones (in Carrier and Wei, arXiv:cond-mat/0403409), while its gaps are usually too narrow, and its spin splittings have had only one test against measurement (Sakano et al., arXiv:1205.3005)."}, "notes": ["The bands, and so the gap, were made self-consistent with spin–orbit coupling, with no atom moved.", "The remaining notes are on the crystal's structure and ground state.", "The gap in r²SCAN+rVV10 is typically 20 to 30% too narrow, by our tests."], "caution": "Some of these results are doubtful; see the notes after them.", "values": {"r²SCAN_gap_without_the_coupling_eV": 3.64, "r²SCAN_gap_with_the_coupling_eV": 3.62, "valence_top_at": "Γ", "conduction_bottom_at": "Γ", "valence_spin_splitting_meV": 0, "valence_spin_splitting_coefficient_α_eV_Å": 0.13, "conduction_spin_splitting_meV": 0, "conduction_spin_splitting_coefficient_α_eV_Å": "under 0.05"}, "structure": {"cell": {"a": 3.646, "b": 7.365, "c": 5.232}, "sites": [["Ga", "2a", 0, 0.1279, 0], ["S", "2a", 0, 0.8612, 0.2306], ["Cl", "2a", 0, 0.3653, 0.2337]], "relaxed_in": "r²SCAN+rVV10", "starting_structure": "a calculated one from the Alexandria database"}, "ground_state": {"method": "r²SCAN+rVV10", "program": "dft", "energy_above_hull_meV_per_atom": 0, "magnetic_order": "none"}, "notes_on_the_results": {"notes": ["Without the coupling, the valence edge at Γ has three levels within 134 meV. With it, the second pair of levels there lies 101 meV lower than the first, and the third 184 meV lower. The closest fit to one threefold level has a split-off energy of 100 meV. That doesn't count as a value, since without the coupling another level lies only 108 meV beyond them, and may be among those pairs.", "Without the coupling, the conduction edge isn't a threefold level that lies clear of the other bands, so it gets no split-off energy.", "Spins at the valence edge: the band's two branches lie within 1 meV of each other. Near Γ they part by 2αk, with a linear coefficient α of 0.13 eV Å along [1 0 0] and next to nothing across it. The spins keep mostly to one axis, along [0 1 0]. Their component along it makes up 100% of their squared length, with each direction of k weighted by its splitting squared. Rashba's pattern makes up 50% of the spins' squared length, with the same weights.", "Spins at the conduction edge: the band's two branches lie within 1 meV of each other. Near Γ they have no splitting that is linear in k, or one with a coefficient under 0.05 eV Å. The fit gives about 0.014, which is too small to be resolved here."]}, "run_times": {"this_property": ["r²SCAN single point, 2 runs (6 atoms): 6 s (105 k-points) and 8 s (280 k-points) on 4 vCPUs (AMD EPYC).", "r²SCAN single point with band energies, 2 runs (6 atoms, 105 k-points): 6 s (bands at 16 k-points) and 9 s (bands at 104 k-points) on 4 vCPUs (AMD EPYC).", "r²SCAN+SOC single point with band energies (6 atoms, 105 k-points, with a search for the band edges over many further k-points): 18 s on 16 vCPUs (Intel Xeon).", "Together these used 6.7 vCPU-minutes."]}}